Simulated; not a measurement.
{"formula": "Ca2RhVO6", "space_group": "P2_1/c", "property": "band gap", "method": {"name": "HSE06, without phonons or spin–orbit coupling, but for the values that name the coupling", "program": "dft", "known_error": "In our tests on 13 compounds of Ru, Rh or Os without moments, to which it gave under 2.3 eV, HSE06's gap was always wider than the measured one, by 0.35 eV on average."}, "notes": ["HSE06's band edges were sought on its k-mesh, at points where the ground state's bands lie at or near their edges, and where its own levels pointed to a narrower gap. So a place that symmetry doesn't fix is usually taken from those bands, and is only rough.", "Coordinates of k are in the reciprocal axes of the conventional cell."], "values": {"band_gap_eV": 1.69, "gap_type": "indirect, but nearly direct", "valence_top_at": "near k = (0.38, 0.33, −0.25)", "conduction_bottom_at": "near k = (0.02, 0, 0.42)", "least_direct_gap_eV": 1.72, "least_direct_gap_at": "near k = (0.24, 0.24, −0.27)", "band_gap_with_spin_orbit_eV": 1.68}, "structure": {"cell": {"a": 5.304, "b": 5.432, "c": 9.218, "beta": 124.94}, "sites": [["Ca", "4e", 0.2372, 0.0518, 0.7489], ["Rh", "2a", 0, 0, 0], ["V", "2d", 0.5, 0, 0.5], ["O", "4e", 0.1717, 0.1963, 0.4588], ["O", "4e", 0.2617, 0.7158, 0.4557], ["O", "4e", 0.3425, 0.0188, 0.2596]], "relaxed_in": "r²SCAN", "starting_structure": "a calculated one from the Alexandria database"}, "ground_state": {"method": "r²SCAN", "program": "dft", "energy_above_hull_meV_per_atom": 62, "band_gap_eV": 0.61, "magnetic_order": "none"}, "notes_on_the_results": {"notes": ["The gap with spin–orbit coupling is HSE06's, less the 0.01 eV that the coupling takes from the gap in r²SCAN on this structure."]}, "run_times": {"this_property": ["HSE06 single point with band energies (20 atoms, 64 k-points, bands at 5 k-points): 42 s on 16 vCPUs (AMD EPYC).", "r²SCAN+SOC single point with band energies (20 atoms, 72 k-points, with a search for the band edges over many further k-points): 16 s on 16 vCPUs (AMD EPYC).", "Together these used 15 vCPU-minutes.", "Of these, the runs added for a study of the band edges with spin–orbit coupling (methods run: r²SCAN+SOC) used 4.3 vCPU-minutes.", "A calculation may also rest on runs that weren't added for it."]}}